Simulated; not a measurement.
{"formula": "BaMnO3", "space_group": "P6_3mc", "property": "magnetic order and moments", "units": {"net spin moment": "μB per formula unit", "spin moment of Mn": "μB"}, "notes": ["An atom's calculated moment is the spin within a sphere whose radius is about 0.4 of its shortest bond. That isn't what is measured: in an ionic crystal it leaves out part of the ion's spin, a tenth in one test. So no difference from a measured moment is worked out.", "A ground state's magnetic order is among collinear orders.", "A ground state's net spin moment is of the spins alone.", "A ground state's spin moment of Mn is of the spin within an atomic sphere.", "A hybrid's magnetic order is among a few collinear orders from r²SCAN's search.", "The starting structure is a calculated one from the Materials Project, with 10 atoms in the primitive cell.", "The ground states with a U are in r²SCAN+U (U = 1.7 eV on Mn) and PBE+U (U = 3.9 eV on Mn).", "Each ground state has the lowest of a few collinear magnetic orders, which needn't be the real crystal's.", "A method without structure_from relaxed the crystal itself. Its time sums all of its runs on this crystal, with any search of magnetic orders. A method with structure_from starts from that ground state, whose runs its time leaves out, and so does one with relaxed_again_from, which then relaxes the crystal by its own method. Runs on elements and free atoms, which many crystals share, are mostly left out too. Machines differ, so like runs' times can differ severalfold. K-points are counted before symmetry."], "caution": "Some of these results are doubtful; see the notes after them.", "calculated": {"the local density approximation": [{"method": "LDA", "program": "our DFT code", "qualified_as": {"net spin moment": "in its own antiferromagnetic order"}, "values": {"magnetic order": "antiferromagnetic", "net spin moment": 0.0, "spin moment of Mn": 1.96}, "vCPU_hours": 0.92, "longest_run": "Our DFT code, LDA single point (20 atoms, 108 k-points, spin-polarised, light settings): 29 s on 4 vCPUs (Intel Xeon)"}], "GGAs": [{"method": "AM05", "program": "VASP 6.6.1", "qualified_as": {"net spin moment": "in its own antiferromagnetic order"}, "values": {"magnetic order": "antiferromagnetic", "net spin moment": 0.0, "spin moment of Mn": 2.1}}, {"method": "BLYP", "program": "our DFT code", "qualified_as": {"net spin moment": "in its own antiferromagnetic order"}, "values": {"magnetic order": "antiferromagnetic", "net spin moment": 0.0, "spin moment of Mn": 2.25}, "vCPU_hours": 0.71, "longest_run": "Our DFT code, BLYP single point with band energies (20 atoms, 144 k-points, bands at 72 k-points, spin-polarised): 29 s on 16 vCPUs (AMD EPYC)"}, {"method": "PBE", "program": "VASP 6.6.1", "qualified_as": {"net spin moment": "in its own antiferromagnetic order"}, "values": {"magnetic order": "antiferromagnetic", "net spin moment": 0.0, "spin moment of Mn": 2.21}}, {"method": "PBE", "program": "our DFT code", "qualified_as": {"net spin moment": "in its own antiferromagnetic order"}, "values": {"magnetic order": "antiferromagnetic", "net spin moment": 0.0, "spin moment of Mn": 2.2}, "vCPU_hours": 1.4, "longest_run": "Our DFT code, PBE relaxation (20 atoms, 32 k-points, spin-polarised, 8 steps): 36 s on 16 vCPUs (AMD EPYC)"}, {"method": "PBEsol", "program": "our DFT code", "qualified_as": {"net spin moment": "in its own antiferromagnetic order"}, "values": {"magnetic order": "antiferromagnetic", "net spin moment": 0.0, "spin moment of Mn": 2.1}, "vCPU_hours": 1.4, "longest_run": "Our DFT code, PBEsol single point (20 atoms, 108 k-points, spin-polarised, light settings): 31 s on 4 vCPUs (Intel Xeon)"}, {"method": "PBEsol", "program": "VASP 6.6.1", "qualified_as": {"net spin moment": "in its own antiferromagnetic order"}, "values": {"magnetic order": "antiferromagnetic", "net spin moment": 0.0, "spin moment of Mn": 2.1}}, {"method": "revPBE", "program": "our DFT code", "qualified_as": {"net spin moment": "in its own antiferromagnetic order"}, "values": {"magnetic order": "antiferromagnetic", "net spin moment": 0.0, "spin moment of Mn": 2.27}, "vCPU_hours": 1.2, "longest_run": "Our DFT code, revPBE single point with band energies (20 atoms, 144 k-points, bands at 72 k-points, spin-polarised): 1.9 min on 16 vCPUs (Intel Xeon)"}, {"method": "RPBE", "program": "our DFT code", "qualified_as": {"net spin moment": "in its own antiferromagnetic order"}, "values": {"magnetic order": "antiferromagnetic", "net spin moment": 0.0, "spin moment of Mn": 2.29}, "vCPU_hours": 0.78, "longest_run": "Our DFT code, RPBE single point with band energies (20 atoms, 144 k-points, bands at 72 k-points, spin-polarised): 46 s on 16 vCPUs (AMD EPYC)"}], "GGAs with dispersion forces": [{"method": "BEEF-vdW", "program": "VASP 6.6.1", "qualified_as": {"net spin moment": "in its own antiferromagnetic order"}, "caution": "Some of these results are doubtful; see the notes after them.", "values": {"magnetic order": "antiferromagnetic", "net spin moment": 0.0, "spin moment of Mn": 2.32}}, {"method": "optB86b-vdW", "program": "VASP 6.6.1", "qualified_as": {"net spin moment": "in its own antiferromagnetic order"}, "values": {"magnetic order": "antiferromagnetic", "net spin moment": 0.0, "spin moment of Mn": 2.17}}, {"method": "optB88-vdW", "program": "VASP 6.6.1", "qualified_as": {"net spin moment": "in its own antiferromagnetic order"}, "values": {"magnetic order": "antiferromagnetic", "net spin moment": 0.0, "spin moment of Mn": 2.19}}, {"method": "PBE+D3", "program": "our DFT code", "qualified_as": {"net spin moment": "in its own antiferromagnetic order"}, "values": {"magnetic order": "antiferromagnetic", "net spin moment": 0.0, "spin moment of Mn": 2.18}, "vCPU_hours": 0.98, "longest_run": "Our DFT code, PBE+D3 single point (20 atoms, 108 k-points, spin-polarised, light settings): 40 s on 4 vCPUs (Intel Xeon)"}, {"method": "rev-vdW-DF2", "program": "VASP 6.6.1", "qualified_as": {"net spin moment": "in its own antiferromagnetic order"}, "values": {"magnetic order": "antiferromagnetic", "net spin moment": 0.0, "spin moment of Mn": 2.16}}, {"method": "revPBE+D3", "program": "our DFT code", "qualified_as": {"net spin moment": "in its own antiferromagnetic order"}, "values": {"magnetic order": "antiferromagnetic", "net spin moment": 0.0, "spin moment of Mn": 2.22}, "vCPU_hours": 0.96, "longest_run": "Our DFT code, revPBE+D3 single point with band energies (20 atoms, 144 k-points, bands at 28 k-points, spin-polarised): 40 s on 16 vCPUs (AMD EPYC)"}, {"method": "rVV10", "program": "VASP 6.6.1", "qualified_as": {"net spin moment": "in its own antiferromagnetic order"}, "values": {"magnetic order": "antiferromagnetic", "net spin moment": 0.0, "spin moment of Mn": 2.18}}, {"method": "vdW-DF-cx", "program": "VASP 6.6.1", "qualified_as": {"net spin moment": "in its own antiferromagnetic order"}, "values": {"magnetic order": "antiferromagnetic", "net spin moment": 0.0, "spin moment of Mn": 2.15}}, {"method": "vdW-DF2", "program": "VASP 6.6.1", "qualified_as": {"net spin moment": "in its own antiferromagnetic order"}, "caution": "Some of these results are doubtful; see the notes after them.", "values": {"magnetic order": "antiferromagnetic", "net spin moment": 0.0, "spin moment of Mn": 2.26}, "notes_on_the_results": {"notes": ["Its relaxed structure has space group P6_3/mmc, to within 0.1 Å."]}}, {"method": "vdW-DF3-opt2", "program": "VASP 6.6.1", "qualified_as": {"net spin moment": "in its own antiferromagnetic order"}, "values": {"magnetic order": "antiferromagnetic", "net spin moment": 0.0, "spin moment of Mn": 2.15}}], "meta-GGAs": [{"method": "LAK", "program": "VASP 6.6.1", "qualified_as": {"net spin moment": "in its own antiferromagnetic order"}, "caution": "Some of these results are doubtful; see the notes after them.", "values": {"magnetic order": "antiferromagnetic", "net spin moment": 0.0, "spin moment of Mn": 2.5}, "notes_on_the_results": {"notes": ["Its relaxed structure has space group P6_3/mmc, to within 0.1 Å."]}}, {"method": "MS2", "program": "VASP 6.6.1", "qualified_as": {"net spin moment": "in its own antiferromagnetic order"}, "values": {"magnetic order": "antiferromagnetic", "net spin moment": 0.0, "spin moment of Mn": 2.26}}, {"method": "revTPSS", "program": "VASP 6.6.1", "qualified_as": {"net spin moment": "in its own antiferromagnetic order"}, "caution": "Some of these results are doubtful; see the notes after them.", "values": {"magnetic order": "antiferromagnetic", "net spin moment": 0.0, "spin moment of Mn": 2.23}}, {"method": "r²SCAN", "program": "our DFT code", "qualified_as": {"net spin moment": "in its own antiferromagnetic order"}, "values": {"magnetic order": "antiferromagnetic", "net spin moment": 0.0, "spin moment of Mn": 2.39}, "vCPU_hours": 0.64, "longest_run": "Our DFT code, r²SCAN single point with band energies (20 atoms, 144 k-points, bands at 72 k-points, spin-polarised): 53 s on 16 vCPUs (Intel Xeon)"}, {"method": "r²SCAN", "program": "VASP 6.6.1", "qualified_as": {"net spin moment": "in its own antiferromagnetic order"}, "values": {"magnetic order": "antiferromagnetic", "net spin moment": 0.0, "spin moment of Mn": 2.4}}, {"method": "r²SCAN", "program": "ABINIT 10.8.3", "qualified_as": {"net spin moment": "in its own antiferromagnetic order"}, "values": {"magnetic order": "antiferromagnetic", "net spin moment": 0.0, "spin moment of Mn": 2.4}}, {"method": "r²SCAN+D3", "program": "our DFT code", "qualified_as": {"net spin moment": "in its own antiferromagnetic order"}, "values": {"magnetic order": "antiferromagnetic", "net spin moment": 0.0, "spin moment of Mn": 2.38}, "vCPU_hours": 0.55, "longest_run": "Our DFT code, r²SCAN+D3 relaxation (20 atoms, 36 k-points, spin-polarised, 7 steps): 24 s on 16 vCPUs (Intel Xeon)"}, {"method": "r²SCAN+D4", "program": "our DFT code", "qualified_as": {"net spin moment": "in its own antiferromagnetic order"}, "values": {"magnetic order": "antiferromagnetic", "net spin moment": 0.0, "spin moment of Mn": 2.38}, "vCPU_hours": 0.68, "longest_run": "Our DFT code, r²SCAN+D4 single point with band energies (20 atoms, 144 k-points, bands at 72 k-points, spin-polarised): 33 s on 16 vCPUs (AMD EPYC)"}, {"method": "r²SCAN+rVV10", "program": "our DFT code", "qualified_as": {"net spin moment": "in its own antiferromagnetic order"}, "values": {"magnetic order": "antiferromagnetic", "net spin moment": 0.0, "spin moment of Mn": 2.38}, "vCPU_hours": 0.67, "longest_run": "Our DFT code, r²SCAN+rVV10 single point with band energies (20 atoms, 144 k-points, bands at 72 k-points, spin-polarised): 42 s on 16 vCPUs (Intel Xeon)"}, {"method": "SCAN", "program": "VASP 6.6.1", "qualified_as": {"net spin moment": "in its own antiferromagnetic order"}, "values": {"magnetic order": "antiferromagnetic", "net spin moment": 0.0, "spin moment of Mn": 2.31}}], "functionals with a Hubbard U": [{"method": "PBE+U", "program": "our DFT code", "qualified_as": {"net spin moment": "in its own antiferromagnetic order"}, "values": {"magnetic order": "antiferromagnetic", "net spin moment": 0.0, "spin moment of Mn": 2.65}, "vCPU_hours": 0.49, "longest_run": "Our DFT code, PBE+U single point with band energies (20 atoms, 144 k-points, bands at 72 k-points, spin-polarised): 21 s on 16 vCPUs (AMD EPYC)"}, {"method": "r²SCAN+U", "program": "our DFT code", "qualified_as": {"net spin moment": "in its own antiferromagnetic order"}, "values": {"magnetic order": "antiferromagnetic", "net spin moment": 0.0, "spin moment of Mn": 2.54}, "vCPU_hours": 0.66, "longest_run": "Our DFT code, r²SCAN+U single point with band energies (20 atoms, 144 k-points, bands at 72 k-points, spin-polarised): 28 s on 16 vCPUs (AMD EPYC)"}, {"method": "PBEsol with its own U and V", "program": "our DFT code", "structure_from": "r²SCAN+U", "calculation": "linear response for U and V", "magnetic_order_of_its_ground_state": "antiferromagnetic", "values": {"spin moment of Mn": 2.68}, "vCPU_hours": 2.4, "longest_run": "Our DFT code, PBEsol+U+V self-consistent Hubbard parameters by DFPT with ground states and bands (20 atoms, 8 k-points, 8-point q-mesh, spin-polarised): 9.2 min on 16 vCPUs (AMD EPYC)"}, {"method": "r²SCAN with its own U and V", "program": "our DFT code", "structure_from": "r²SCAN+U", "calculation": "linear response for U and V in r²SCAN", "magnetic_order_of_its_ground_state": "antiferromagnetic", "values": {"spin moment of Mn": 2.78}, "vCPU_hours": 106, "longest_run": "Our DFT code, r²SCAN+U+V self-consistent Hubbard parameters by finite-difference linear response in the cell and a supercell, with ground states and bands (160 atoms, 2 k-points, spin-polarised): 1.8 h on 60 vCPUs (Intel Xeon)"}], "hybrid functionals": [{"method": "B3LYP", "program": "our DFT code", "qualified_as": {"net spin moment": "in its own antiferromagnetic order"}, "values": {"magnetic order": "antiferromagnetic", "net spin moment": 0.0, "spin moment of Mn": 2.51}, "vCPU_hours": 6.0, "longest_run": "Our DFT code, B3LYP single point (20 atoms, 32 k-points, spin-polarised): 2.5 min on 16 vCPUs (AMD EPYC)"}, {"method": "HSE06", "program": "our DFT code", "qualified_as": {"net spin moment": "in its own antiferromagnetic order"}, "values": {"magnetic order": "antiferromagnetic", "net spin moment": 0.0, "spin moment of Mn": 2.55}, "vCPU_hours": 5.6, "longest_run": "Our DFT code, HSE06 single point (20 atoms, 32 k-points, spin-polarised): 2.6 min on 16 vCPUs (AMD EPYC)"}, {"method": "HSE06+D3", "program": "our DFT code", "qualified_as": {"net spin moment": "in its own antiferromagnetic order"}, "values": {"magnetic order": "antiferromagnetic", "net spin moment": 0.0, "spin moment of Mn": 2.52}, "vCPU_hours": 6.7, "longest_run": "Our DFT code, HSE06+D3 single point (20 atoms, 32 k-points, spin-polarised): 2.9 min on 16 vCPUs (AMD EPYC)"}, {"method": "HSEsol", "program": "our DFT code", "qualified_as": {"net spin moment": "in its own antiferromagnetic order"}, "values": {"magnetic order": "antiferromagnetic", "net spin moment": 0.0, "spin moment of Mn": 2.49}, "vCPU_hours": 15, "longest_run": "Our DFT code, HSEsol relaxation (20 atoms, 32 k-points, spin-polarised, 6 steps): 12 min on 16 vCPUs (Intel Xeon)"}, {"method": "PBE0", "program": "our DFT code", "qualified_as": {"net spin moment": "in its own antiferromagnetic order"}, "values": {"magnetic order": "antiferromagnetic", "net spin moment": 0.0, "spin moment of Mn": 2.54}, "vCPU_hours": 6.7, "longest_run": "Our DFT code, PBE0 single point (20 atoms, 32 k-points, spin-polarised): 4.7 min on 16 vCPUs (Intel Xeon)"}, {"method": "r²SCAN0", "program": "our DFT code", "qualified_as": {"net spin moment": "in its own antiferromagnetic order"}, "values": {"magnetic order": "antiferromagnetic", "net spin moment": 0.0, "spin moment of Mn": 2.6}, "vCPU_hours": 7.7, "longest_run": "Our DFT code, r²SCAN0 single point (20 atoms, 32 k-points, spin-polarised): 4.5 min on 16 vCPUs (Intel Xeon)"}, {"method": "r²SCANh", "program": "our DFT code", "qualified_as": {"net spin moment": "in its own antiferromagnetic order"}, "values": {"magnetic order": "antiferromagnetic", "net spin moment": 0.0, "spin moment of Mn": 2.49}, "vCPU_hours": 5.7, "longest_run": "Our DFT code, r²SCANh single point (20 atoms, 32 k-points, spin-polarised): 3.5 min on 16 vCPUs (AMD EPYC)"}]}, "without_a_value": [{"methods": ["r²SCAN-L in VASP"], "why": "Our set-up doesn't run it."}, {"methods": ["OFR2 in VASP"], "why": "Our set-up doesn't run it."}], "notes_on_the_results": {"notes_on_several_methods": [{"methods": ["LDA", "AM05", "PBEsol", "optB86b-vdW", "optB88-vdW", "PBE+D3", "rev-vdW-DF2", "revPBE+D3", "rVV10", "vdW-DF-cx", "vdW-DF3-opt2", "MS2", "revTPSS", "r²SCAN", "r²SCAN+D3", "r²SCAN+D4", "r²SCAN+rVV10", "SCAN", "r²SCAN+U", "PBEsol with its own U and V", "r²SCAN with its own U and V", "B3LYP", "HSE06", "HSE06+D3", "HSEsol", "PBE0", "r²SCAN0", "r²SCANh"], "note": "Its relaxed structure has space group P6_3/mmc."}, {"methods": ["PBE in VASP 6.6.1", "BEEF-vdW", "vdW-DF2", "LAK", "revTPSS", "r²SCAN in ABINIT 10.8.3"], "note": "The order that is lowest in the list has no final run to set against this one, so the pattern of the opposed spins is in doubt."}]}}